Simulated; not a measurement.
{"formula": "Sc5WRu6", "space_group": "Cmmm", "property": "relaxed structure and formation energy", "method": {"name": "r²SCAN", "program": "dft", "known_error": "On alloys and other crystals with few anions or none in our tests, it missed measured formation enthalpies by 0.05 eV per atom and volumes by 1.5% on average. Its competing phases and elements may have used any of our builds. Put on one zero, their energies agreed within 0.13 meV per atom in nine of ten, but about one magnetic run in fifty ended in another state."}, "notes": ["A learned potential took the relaxation's first steps, and DFT finished it. No distortion of lower symmetry was looked for, except any that an order of spins or orbitals brings, so the crystal may be unstable against one.", "The values with spin–orbit coupling rest on a further run, with no atom moved. All the others leave it out.", "The hull is built from a list of measured and predicted phases of these elements, in the same method. Most of those were relaxed by a learned potential and then loosely by DFT, which in a few left the potential's cell as it was.", "In our tests the cohesive energies of 22 transition metals missed by 0.4 eV per atom on average, and a compound carries its elements' errors in proportion.", "The states at the Fermi level are averaged over about 0.1 eV.", "A label such as Sc1 counts that element's sites, in the structure's order.", "The formation energy is relative to hcp Sc (ferromagnetic in r²SCAN, unlike the real metal; the moments lower that metal by about 40 meV per Sc atom), bcc W and hcp Ru.", "Our list of phases has no other structure of this formula, so none was compared."], "values": {"formation_energy_eV_per_atom": -0.563, "energy_above_hull_meV_per_atom": 0, "cohesive_energy_eV_per_atom": 6.05, "band_gap_eV": 0.0, "states_at_fermi_level_per_eV_per_atom": 0.42, "unenhanced_sommerfeld_coefficient_mJ_per_K2_per_mol_of_atoms": 1.0, "density_g_per_cm3": 8.79, "volume_Å3_per_atom": 15.98, "magnetic_order": "none", "formation_energy_with_spin_orbit_eV_per_atom": -0.559, "band_gap_with_spin_orbit_eV": 0.0, "states_at_fermi_level_with_spin_orbit_per_eV_per_atom": 0.43, "dimensions_of_bonding": 3, "is_polar": false, "nearest_neighbours_Å": {"W–Ru": 2.65, "Sc–Ru": 2.7}, "neighbours": {"Sc1": "8 Ru (4 at 2.70 and 4 at 2.80 Å), 4 Sc at 3.17 Å and 2 W at 3.18 Å", "Sc2": "8 Ru (4 at 2.78, 2 at 2.80 and 2 at 2.84 Å) and 6 Sc (4 at 3.17 and 2 at 3.18 Å)", "Sc3": "8 Ru (2 at 2.71, 4 at 2.73 and 2 at 2.78 Å), 4 Sc (2 at 3.15 and 2 at 3.18 Å) and 2 W at 3.18 Å", "W": "8 Ru (4 at 2.65 and 4 at 2.70 Å) and 6 Sc at 3.18 Å", "Ru1": "2 W at 2.70 Å, 6 Sc (2 at 2.71 and 4 at 2.80 Å) and 5 Ru (1 at 3.00 and 4 at 3.11 Å)", "Ru2": "1 W at 2.65 Å, 7 Sc at 2.70 to 2.84 Å and 3 Ru (1 at 3.09 and 2 at 3.11 Å)"}, "lowest_mixture_of_other_formulas": [{"formula": "Sc3WRu4", "space_group": "R-3m", "share_of_atoms": 0.667, "formation_energy_eV_per_atom": -0.544, "structure_is_by_analogy": true}, {"formula": "ScRu", "space_group": "Pm-3m", "share_of_atoms": 0.333, "formation_energy_eV_per_atom": -0.559, "structure_is_from": "the Materials Project"}], "energy_above_that_mixture_meV_per_atom": -14}, "structure": {"cell": {"a": 4.487, "b": 13.442, "c": 6.359}, "sites": [["Sc", "2a", 0, 0, 0], ["Sc", "4i", 0, 0.3333, 0], ["Sc", "4j", 0, 0.332, 0.5], ["W", "2d", 0, 0, 0.5], ["Ru", "4l", 0, 0.5, 0.2645], ["Ru", "8n", 0, 0.1601, 0.2567]], "relaxed_in": "r²SCAN", "before_relaxation": {"source": "a calculated one from the Alexandria database", "space_group": "Cmmm", "cell": {"a": 4.513, "b": 13.503, "c": 6.394}, "sites": [["Sc", "2a", 0, 0, 0], ["Sc", "4i", 0, 0.3332, 0], ["Sc", "4j", 0, 0.332, 0.5], ["W", "2d", 0, 0, 0.5], ["Ru", "4l", 0, 0.5, 0.2637], ["Ru", "8n", 0, 0.1604, 0.2564]]}}, "notes_on_the_results": {"notes": ["The relaxed crystal is itself among the listed phases, one from Alexandria.", "No lower state came from starting with parallel spins."]}, "run_times": {"relaxation_and_ground_state": ["The learned potential PET-MAD, first guess at the structure, which DFT may not use (12 atoms): 12 s on 4 vCPUs (AMD EPYC).", "r²SCAN single point, 4 runs (12 atoms): from 8 s (162 k-points, light settings) to 15 s (162 k-points, spin-polarised, light settings) on 4 vCPUs, summing to 48 s.", "r²SCAN single point (12 atoms, 480 k-points): 10 s on 16 vCPUs (AMD EPYC).", "r²SCAN relaxation (12 atoms, 192 k-points, 5 steps): 15 s on 16 vCPUs (AMD EPYC).", "r²SCAN single point with band energies (12 atoms, 216 k-points, bands at 214 k-points): 26 s on 16 vCPUs (AMD EPYC).", "r²SCAN single point with density of states (12 atoms, 135 k-points, 1,080-point k-mesh for the density of states): 8 s on 16 vCPUs (Intel Xeon).", "r²SCAN+SOC single point with density of states (12 atoms, 135 k-points, 1,080-point k-mesh for the density of states): 32 s on 16 vCPUs (AMD EPYC).", "Together these used 28 vCPU-minutes."]}}